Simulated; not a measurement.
{"formula": "Sr5Ca3Mn7TiO24", "space_group": "Cm", "property": "Bader charges", "method": {"name": "r²SCAN+U (U = 1.7 eV on Mn and 1.4 eV on Ti), with Bader's analysis of the density", "program": "our DFT code", "known_error": "In our tests on over 100 crystals, our DFT code's and VASP's mean charges of an element differed by 0.01 e in the median, and by about 0.3 e at most, in perchlorates, where our DFT code's match a calculation with all the electrons."}, "notes": ["Sites are numbered by element in the order of the structure's list, and are given only where an element's atoms differ by 0.05 e or more.", "A Bader charge is not an oxidation state: in a salt it's usually smaller, and in an alloy it also counts how the atoms share the space.", "Our own script averages the atoms' charges, and gives any maximum of the density on a bond between two like atoms of a non-metal or metalloid to those atoms.", "The remaining notes are on the crystal's structure and ground state.", "In our tests on oxides, the gap in r²SCAN with a U missed measured ones by 0.5 eV on average, and was about as often too wide as too narrow.", "r²SCAN+U can choose the wrong magnetic order, or give one to a crystal that really has none."], "caution": "The crystal's structure or ground state is in some doubt; see the notes after the results.", "structure": {"cell": {"a": 10.765, "b": 10.693, "c": 7.544, "beta": 90.03}, "sites": [["Sr", "2a", 0, 0, 0], ["Sr", "2a", -0.0008, 0, 0.4981], ["Sr", "2a", 0.4967, 0, -0.0005], ["Sr", "4b", 0.2462, 0.2492, 0.0004], ["Ca", "2a", 0.4945, 0, 0.4972], ["Ca", "4b", 0.2486, 0.247, 0.4974], ["Mn", "2a", 0.2481, 0, 0.2522], ["Mn", "2a", 0.2481, 0, 0.7458], ["Mn", "2a", 0.7457, 0, 0.2513], ["Mn", "4b", 0.4978, 0.2489, 0.2521], ["Mn", "4b", 0.4976, 0.2491, 0.7458], ["Ti", "2a", 0.7454, 0, 0.7453], ["O", "2a", 0.2661, 0, 0.9993], ["O", "2a", 0.2283, 0, 0.4988], ["O", "2a", 0.7202, 0, 0.4945], ["O", "2a", 0.7673, 0, 0.0034], ["O", "4b", 0.1196, 0.3735, 0.7687], ["O", "4b", 0.1212, 0.3754, 0.2262], ["O", "4b", 0.123, 0.1252, 0.2333], ["O", "4b", 0.1232, 0.1251, 0.7654], ["O", "4b", 0.3693, 0.3714, 0.2797], ["O", "4b", 0.373, 0.1243, 0.2797], ["O", "4b", 0.373, 0.1243, 0.7179], ["O", "4b", 0.3721, 0.3705, 0.7218], ["O", "4b", 0.5267, 0.2448, 0.4986], ["O", "4b", 0.4772, 0.2516, 0.9996]], "relaxed_in": "r²SCAN+U (U = 1.7 eV on Mn and 1.4 eV on Ti)", "starting_structure": "a calculated one from the Materials Project"}, "values": {"mean_charges_e": {"Sr": 1.61, "Ca": 1.63, "Mn": 2.02, "Ti": 2.36, "O": -1.23}, "charges_of_unlike_sites_e": {"O1": -1.23, "O2": -1.19, "O3": -1.24, "O4": -1.27, "O5": -1.25, "O6": -1.21, "O7": -1.22, "O8": -1.22, "O9": -1.23, "O10": -1.22, "O11": -1.22, "O12": -1.27, "O13": -1.19, "O14": -1.23}, "mean_basin_volumes_Å3": {"Sr": 14.5, "Ca": 11.3, "Mn": 6.5, "Ti": 6.5, "O": 11.5}}, "ground_state": {"method": "r²SCAN+U", "program": "our DFT code", "energy_above_hull_meV_per_atom": 38, "magnetic_order": "ferrimagnetic", "kind_of_order_is_decided_in_this_method": false}, "notes_on_the_results": {"notes": ["The remaining notes are on the crystal's structure and ground state.", "The magnetic order is undecided, since the lowest states are too close to rank with confidence."]}, "run_times": {"this_property": ["Our DFT code, r²SCAN+U single point with Bader charges (40 atoms, 96 k-points, spin-polarised): 2.7 min on 16 vCPUs (Intel Xeon)."]}}